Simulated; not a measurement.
{"formula": "BaBiO2(NO3)", "space_group": "Cm", "property": "lattice thermal conductivity", "of": {"temperature_K": 300}, "method": {"name": "harmonic phonons by finite displacements in r²SCAN", "program": "Our DFT code for the forces and phonopy 4.13 for the interpolation, with our own scripts for the force constants and sums", "known_error": "In our tests of r²SCAN, 11 of 136 crystals with a measured structure had an imaginary mode, and in 7 crystals whose lowest mode was at 20i to 73i cm⁻¹, VASP's lay within 9 cm⁻¹ of it."}, "notes": ["Wavevectors q are in the reciprocal axes of the conventional cell.", "The vibrations are calculated without spin–orbit coupling, which can shift them with such heavy atoms."], "caution": "Some of these results are doubtful; see the notes after them.", "structure": {"cell": {"a": 5.741, "b": 15.434, "c": 6.007, "beta": 90.62}, "sites": [["Ba", "4b", 0, 0.1521, 0], ["Bi", "4b", -0.0065, 0.3138, 0.4985], ["N", "2a", 0.4594, 0, 0.0297], ["N", "2a", 0.9763, 0, 0.5332], ["O", "2a", 0.0717, 0, 0.7238], ["O", "2a", 0.2788, 0, 0.1454], ["O", "4b", 0.0472, 0.4293, 0.972], ["O", "4b", 0.2421, 0.2496, 0.7216], ["O", "4b", 0.2443, 0.2515, 0.2758], ["O", "4b", 0.4291, 0.4295, 0.4418]], "relaxed_in": "r²SCAN", "starting_structure": "a calculated one from the Alexandria database"}, "values": {"conductivity_W_per_m_K": null}, "ground_state": {"method": "r²SCAN", "program": "our DFT code", "energy_above_hull_meV_per_atom": 0, "magnetic_order": "none"}, "notes_on_the_results": {"notes": ["No conductivity was calculated, since the Boltzmann equation needs every phonon to be real.", "There are imaginary modes at 3 of the 6 wavevectors that were calculated. The lowest calculated mode is 27i cm⁻¹ at q = (1/2, 1/2, 0). It has 87% of its kinetic energy on O. O moves furthest. So the crystal would distort at 0 K, unless zero-point motion prevents it. Heat can make such a structure stable, which harmonic phonons can't show.", "The remaining notes are on the crystal's structure and ground state.", "Without spin–orbit coupling, a wide gap in r²SCAN of an oxide of Bi is typically within about 10% of the measured edge of absorption."]}, "run_times": {"this_property": ["Our DFT code, r²SCAN single point (16 atoms, 96 k-points): 48 s on 4 vCPUs (AMD EPYC).", "Our DFT code, r²SCAN single point, 226 runs: from 6 s (16 atoms, 96 k-points) to 30 s (32 atoms, 48 k-points) on 16 vCPUs (AMD EPYC), summing to 74 min.", "Our DFT code, r²SCAN DFPT permittivity and Born charges with their ground state (16 atoms, 60 k-points, further k-points of its own for the field's response): 23 s on 16 vCPUs (AMD EPYC).", "phonopy, phonon spectrum and thermal properties from given force constants (16 atoms): 15 s on 4 vCPUs (Intel Xeon).", "phonopy, phonon density of states from given force constants (16 atoms): 6 s on 4 vCPUs (Intel Xeon).", "Together these used 20 vCPU-hours."]}}